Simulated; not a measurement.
{"formula": "CsP7", "space_group": "Pbcm", "property": "refractive index and optical absorption", "method": {"name": "r²SCAN+rVV10 by independent particles, moved to HSE06's gap, without excitons, local fields, phonons or spin–orbit coupling", "program": "dft", "known_error": "In our tests on 54 crystals with direct gaps over 1.2 eV, it missed the refractive index measured below the gap by 3% on average, while Abbe numbers were about a quarter too high, and absorption near the edge was often only half the measured."}, "notes": ["The onsets share the error of HSE06's gap. In our tests on 150 semiconductors to which it gave 1 to 4 eV, HSE06 missed the measured gap by 0.3 eV on average, and was up to about 1 eV too narrow in ionic ones.", "The remaining notes are on the crystal's structure and ground state.", "The gap in r²SCAN+rVV10 is typically 20 to 30% too narrow, by our tests."], "caution": "Some of these results are doubtful; see the notes after them.", "values": {"refractive_index_at_long_wavelengths": 2.6, "electronic_permittivity": 6.78, "refractive_index_at_589_nm": 2.83, "refractive_index_at_589_nm_by_polarisation": {"along a": 2.71, "along b": 2.77, "along c": 3.02}, "birefringence_at_long_wavelengths": 0.189, "birefringence_at_589_nm": 0.306, "abbe_number": null, "onset_of_direct_absorption_at_1_per_μm_eV": 2.69, "onset_above_band_gap_eV": 0.8, "onset_of_direct_absorption_at_10_per_μm_eV": 3.27, "direct_absorption_at_589_nm_per_μm": 0.011, "efficiency_of_an_ideal_solar_cell_0.5_μm_thick_by_direct_absorption_percent": 8.2}, "structure": {"cell": {"a": 9.086, "b": 9.469, "c": 9.708}, "sites": [["Cs", "4c", 0.2132, 0.25, 0], ["P", "4d", 0.0836, 0.686, 0.25], ["P", "4d", 0.2516, 0.5283, 0.25], ["P", "4d", 0.4419, 0.6624, 0.25], ["P", "8e", 0.1646, 0.6242, 0.6348], ["P", "8e", 0.3964, 0.6772, 0.5898]], "relaxed_in": "r²SCAN+rVV10", "starting_structure": "a calculated one from the Materials Project"}, "ground_state": {"method": "r²SCAN+rVV10", "program": "dft", "energy_above_hull_meV_per_atom": 0, "magnetic_order": "none"}, "notes_on_the_results": {"notes": ["Every transition is moved up by 0.50 eV, which makes the least direct gap 1.90 eV, as in HSE06. That is also its band gap, to within 0.02 eV.", "The transition across r²SCAN+rVV10's least direct gap, at Γ, is forbidden or nearly so: its Kane energy 2|p|²/m is under 0.01 eV. The first transition at that point whose mean Kane energy is 1 eV or more lies 1.34 eV higher.", "Direct absorption that is under 1 per μm, but can still matter in a thick piece, begins at the least direct gap of 1.90 eV.", "Some polarisation reaches 1 per μm at 2.60 eV, and at 2.78 eV all of them do, a spread of 0.18 eV. By axis, it is first reached at 2.78 eV along a, 2.73 eV along b and 2.60 eV along c.", "Up to 9 eV, the mean ε₂, smoothed, has peaks of 8.6 at 4.3 eV and 11 at 6.0 eV.", "Light of 589 nm lies above the direct gap, so the index there is the real part of a complex one, which we haven't tested and which can change fast with the wavelength. The mean index rises by 0.2367 from 656 to 486 nm, for an Abbe number of 7.8, which doesn't count, since the crystal absorbs at or near those wavelengths.", "Sunlight (AM1.5G) offers 17.1 mA/cm² above the band gap of 1.90 eV, of which a film 500 nm thick on a mirror, with no reflection at its front, absorbs 5.7. With only the radiative loss of a perfect absorber with that gap, a film's efficiency would be 8.2%."]}, "run_times": {"this_property": ["HSE06 single point with band energies (32 atoms, 8 k-points, bands at 5 k-points): 31 s on 32 vCPUs (AMD EPYC).", "r²SCAN+rVV10 single point with independent-particle optics, 2 runs (32 atoms, 3×3×3 k-mesh): 22 s (1 k-point for the optics, 48 empty bands) and 7.5 min (150 empty bands) on 16 vCPUs (AMD EPYC).", "Together these used 2.4 vCPU-hours."]}}